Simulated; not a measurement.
{"formula": "Ca2InSi2", "space_group": "Cmmm", "property": "electric field gradients and quadrupole couplings", "method": {"name": "r²SCAN", "program": "dft", "known_error": "In our tests on 74 crystals, 83 quadrupole couplings of various elements lay typically 10% from the measured ones, and within 25% four times in five, though small ones can be far off."}, "notes": ["The gradients are for atoms at rest. Vzz is the tensor's principal value of largest size. A coupling is the size of eQVzz/h, for the isotope's tabulated quadrupole moment Q (Stone, IAEA, INDC(NDS)-0833, 2021).", "Spin–orbit coupling is left out, which can move the gradients at and beside In. In our tests it moved some heavy elements' by next to nothing, and Bi's in Bi₂Se₃ by over half."], "caution": "Some of these results are doubtful; see the notes after them.", "structure": {"cell": {"a": 3.817, "b": 14.468, "c": 4.343}, "sites": [["Ca", "4i", 0, 0.1327, 0], ["In", "2c", 0.5, 0, 0.5], ["Si", "4j", 0, 0.2979, 0.5]], "relaxed_in": "r²SCAN", "starting_structure": "a calculated one from the Alexandria database"}, "values": {"sites": {"Ca": {"Vzz_1e21_V_per_m2": -1.14, "asymmetry": 0.55, "isotope": "43Ca", "quadrupole_coupling_size_MHz": 1.12, "highest_NQR_line_MHz": 0.234}, "In": {"Vzz_1e21_V_per_m2": -4.83, "asymmetry": 0.51, "Vzz_axis": "along c", "isotope": "115In", "quadrupole_coupling_size_MHz": 90.1, "highest_NQR_line_MHz": 14.7}, "Si": {"Vzz_1e21_V_per_m2": -2.58, "asymmetry": 0.58}}}, "ground_state": {"method": "r²SCAN", "program": "dft", "energy_above_hull_meV_per_atom": 51, "magnetic_order": "none"}, "notes_on_the_results": {"notes": ["At In, a coarser mesh of k-points changes the gradient by 6%.", "By Löwdin's projections, In's p orbital along the axis of Vzz holds 0.85 electrons, and the two across it 0.69 each on average. These counts move charge from anions to cations, so they compare only between sites with like neighbours, and to about 0.03 electron. In our tests an imbalance of under 0.2 electron followed the gradient poorly.", "At Ca and Si, a coarser mesh of k-points may change the gradient by up to a quarter, or by 0.04 × 10²¹ V/m² where it is small."]}, "run_times": {"this_property": ["r²SCAN single point with electric field gradients (5 atoms, 3,234 k-points): 11 s on 16 vCPUs (AMD EPYC).", "r²SCAN single point with electric field gradients (5 atoms, 1,728 k-points): 22 s on 4 vCPUs (AMD EPYC).", "r²SCAN single point (5 atoms, 864 k-points): 15 s on 4 vCPUs (AMD EPYC).", "Together these used 5.4 vCPU-minutes."]}}